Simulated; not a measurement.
{"formula": "RbIn2UBr8", "space_group": "P2/m", "property": "band gap", "method": {"name": "HSE06, without phonons or spin–orbit coupling", "program": "dft", "known_error": "We have no test on such magnets, and in our tests on four magnetic dioxides of actinides HSE06 missed the measured gap by 0.3 eV on average."}, "notes": ["Whether the gap is direct is judged in the zone of the magnetic cell, which is twice as large as the crystal's primitive cell and folds its bands.", "HSE06 with spin–orbit coupling isn't set up here for magnets.", "Spin–orbit coupling, which is left out, splits a partly filled f shell, and may change this gap markedly.", "The remaining notes are on the crystal's structure and ground state.", "A partly filled 5f shell has several states in r²SCAN, and a calculation can end in one that is up to 0.1 eV per atom above the lowest, with another gap and another ranking of the magnetic orders.", "The ground state's moments on uranium are the spins alone, without the orbital moments that spin–orbit coupling brings. The real moments on uranium, and their order, may be quite different, or they may vanish.", "r²SCAN+rVV10 can give a metal moments that are too large, or that the real one lacks, and can choose the wrong order."], "caution": "The crystal's structure or ground state is in some doubt; see the notes after the results.", "values": {"band_gap_eV": 0.21, "gap_type": "indirect", "least_direct_gap_eV": 0.25, "band_gap_with_spin_orbit_eV": null}, "structure": {"cell": {"a": 6.76, "b": 9.289, "c": 7.086, "beta": 90.86}, "sites": [["Rb", "1a", 0, 0, 0], ["In", "2l", 0.5, 0.2426, 0.5], ["U", "1b", 0, 0.5, 0], ["Br", "2m", 0.2714, 0, 0.6168], ["Br", "2n", 0.2259, 0.5, 0.6741], ["Br", "4o", 0.2575, 0.2889, 0.1398]], "relaxed_in": "r²SCAN+rVV10", "starting_structure": "a calculated one from the Alexandria database"}, "ground_state": {"method": "r²SCAN+rVV10", "program": "dft", "energy_above_hull_meV_per_atom": 144, "band_gap_eV": 0.0, "band_gap_with_spin_orbit_eV": 0.0, "magnetic_order": "antiferromagnetic"}, "notes_on_the_results": {"notes": ["The remaining notes are on the crystal's structure and ground state.", "The crystal's strongest bonds, judged by their lengths, formed layers before its relaxation, and now form a three-dimensional network.", "r²SCAN puts the filled 5f levels of uranium too high and the empty ones too low, which can close a gap. Such salts are usually insulators, so the real crystal may well have a gap."]}, "run_times": {"this_property": ["HSE06 single point with band energies, 3 runs (24 atoms, 12 k-points, spin-polarised): from 43 min (bands at 5 k-points) to 2.0 h (bands at 8 k-points) on 32 vCPUs (Intel Xeon), summing to 3.6 h.", "PBEsol+U single point, 2 runs (24 atoms, 4 k-points, spin-polarised): 46 s to 1.7 min each on 4 vCPUs (Intel Xeon).", "PBEsol+U search for the lowest filling of the orbitals (24 atoms, 4 k-points, spin-polarised, light settings): 10 min on 4 vCPUs (Intel Xeon).", "Together these used 117 vCPU-hours."]}}